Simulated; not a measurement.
{"formula": "SiC", "space_group": "F-43m", "property": "relaxed structure and ground state", "method": {"name": "r²SCAN+D3", "program": "dft", "in_general": "The crystal is relaxed with density functional theory in a plane-wave PAW code, using r²SCAN+D3, with spin. That is r²SCAN, a meta-GGA functional, with the D3(BJ) correction for dispersion forces. DFT starts from a learned potential's guess (PET-MAD or PET-OMat) where that lies near the starting structure, and from the starting structure too where the guess goes far. A few collinear magnetic orders are tried wherever a moment survives, and the relaxation keeps the starting symmetry unless such an order lowers it. All this is at 0 K, for perfectly ordered crystals, without zero-point energy, spin–orbit coupling or a Hubbard U. D3 adds an attraction between pairs of atoms, whose strength goes by their elements and their numbers of neighbours. It is used with Becke–Johnson damping and without its three-body term. D4 has one, but its pair terms differ too, since they depend on charges and have other fitted numbers. In the binding between layers, chains or molecules, that difference outweighed the triples in about half of 38 crystals that we compared. For some elements the pairs' strength can change abruptly with the number of neighbours, which put steps of up to 75 meV per atom in the energies of their measured crystals as we scaled the cells. Such steps turned up with Cr, Mn, Fe, Co, Ni, Ge, Mo, Tc, Ru, Pd, In, Sn, W, Re, Tl and Pb, though seldom with some of them."}, "values": {"volume_Å3_per_atom": 10.23, "density_g_per_cm3": 3.25, "formation_energy_eV_per_atom": -0.331, "band_gap_eV": 1.71, "least_direct_gap_eV": 5.06, "magnetic_order": "none"}, "structure": {"cell": {"a": 4.342}, "sites": [["Si", "4a", 0, 0, 0], ["C", "4c", 0.25, 0.25, 0.25]], "relaxed_in": "r²SCAN+D3", "starting_structure": "a measured one from the Crystallography Open Database", "before_relaxation": {"space_group": "F-43m", "cell": {"a": 4.358}, "sites": [["Si", "4a", 0, 0, 0], ["C", "4c", 0.25, 0.25, 0.25]]}}, "measured": ["Measured at an unlisted temperature: a = 4.358 Å (Burdick and Owen, Journal of the American Chemical Society, 1918; COD 1011031). Cells that old were often given in kX units, and so may be 0.2% too short. The relaxed volume is 1.1% smaller."], "notes_on_the_results": {"notes": ["Relaxed SiC: space group F-43m, 2 atoms in the primitive cell, 10.23 Å³ per atom, 3.25 g/cm³", "Neighbours: Si has 4 C at 1.88 Å [SiC₄ tetrahedron]. C has 4 Si at 1.88 Å. The shortest Si–Si distance is 3.07 Å.", "Formation energy: −0.331 eV per atom, from Si (space group Fd-3m) and graphite (space group P6_3/mmc).", "Magnetism: no moments survive from a start with parallel spins.", "Band gap (r²SCAN+D3): 1.71 eV, indirect, from Γ to X. The least direct gap is 5.06 eV, at X."]}, "run_times": {"this_calculation": ["r²SCAN+D3 single point, 2 runs (2 atoms): 1 s (432 k-points, spin-polarised) and 1 s (12×12×12 k-mesh) on 4 vCPUs (Intel Xeon).", "r²SCAN+D3 relaxation (2 atoms, 432 k-points, 4 steps): 2 s on 4 vCPUs (Intel Xeon).", "r²SCAN+D3 single point with band energies, 4 runs (2 atoms, 432 k-points): from 1 s (bands at 108 k-points) to 2 s (bands at 13 k-points) on 4 vCPUs (Intel Xeon), summing to 5 s.", "s-dftd3, D3 dispersion energies at several volumes (2 atoms): 1 s on 4 vCPUs (AMD EPYC).", "Together these used 40 vCPU-seconds."]}}